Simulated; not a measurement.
{"formula": "Sr2TiO4", "space_group": "I4/mmm", "property": "a first look at the phonon spectrum and its stability", "method": {"name": "harmonic phonons in a learned potential, starting from the crystal as relaxed in r²SCAN", "program": "the learned potential PET-OMat", "settings": {"potential": "PET-OMat"}, "run_in": "PET-OMat", "by_quantity": ["standard entropy: PET-OMat, harmonic, on a structure that the potential relaxed and DFT didn't, at 298 K", "heat capacity: PET-OMat, harmonic, at constant volume, on a structure that the potential relaxed and DFT didn't, at 298 K", "highest phonon at Γ without LO–TO splitting: PET-OMat, harmonic, on a structure that the potential relaxed and DFT didn't"], "in_general": "The potential, and not DFT, relaxes the crystal. Force constants come from moving each atom in a supercell. A potential has no electric fields or spins, so the LO–TO splitting is missing. In PET-MAD, 14 of 217 non-magnetic crystals known at room temperature have imaginary modes, and nine in ten of the stable ones' entropies lie within 8% of measured ones (CRC Handbook; Robie and Hemingway, 1995). The potential gives the forces, and no DFT is run. Our own scripts relax the crystal, and find the force constants and frequencies at the calculated wavevectors. phonopy interpolates, and the scripts sum over its modes."}, "notes": ["Dispersion: every mode's frequency in cm⁻¹ along three lines from Γ, in the reciprocal axes of the conventional cell, up to the wave that doubles the primitive cell. A point with * is interpolated."], "values": {"has_no_imaginary_phonon_by_a_learned_potential": true, "lowest_optical_phonon_at_Γ_(negative_if_imaginary)_by_a_learned_potential_in_cm⁻¹": 102, "highest_phonon_at_Γ_without_the_LO_shift_by_a_learned_potential_in_cm⁻¹": 536, "lowest_phonon_among_the_waves_that_double_the_cell_(negative_if_imaginary)_by_a_learned_potential_in_cm⁻¹": 66, "most_imaginary_phonon_(negative_or_0_if_there_is_none)_by_a_learned_potential_in_cm⁻¹": 0, "top_of_the_phonon_spectrum_by_a_learned_potential_in_cm⁻¹": 809, "mean_phonon_frequency_by_a_learned_potential_in_cm⁻¹": 282, "ratio_of_the_lowest_phonon_gap's_upper_edge_to_its_lower_(1_if_there_is_no_gap)_by_a_learned_potential": 1, "zero-point_energy_by_a_learned_potential_in_meV_per_atom": 52.4, "vibrational_entropy_at_298_K_by_a_learned_potential_in_J/(K·mol_of_atoms)": 24.3, "harmonic_heat_capacity_at_298_K_by_a_learned_potential_in_J/(K·mol_of_atoms)": 20.9}, "structure": {"cell": {"a": 3.889, "c": 12.586}, "sites": [["Sr", "4e", 0, 0, 0.3547], ["Ti", "2a", 0, 0, 0], ["O", "4c", 0, 0.5, 0], ["O", "4e", 0, 0, 0.1578]], "relaxed_in": "r²SCAN", "starting_structure": "a measured one from the Crystallography Open Database"}, "notes_on_the_results": {"notes": ["Harmonic phonons in the learned potential PET-OMat, which learned PBE, from moving each atom in a supercell at least 11 Å across. The potential itself relaxed the crystal, to 13.95 Å³ per atom, and every value here is for that structure, which DFT didn't relax. The potential has no electric fields, so a polar insulator's LO–TO splitting is missing, and the top of its spectrum may be too low.", "Stability: no mode is imaginary at the wavevectors that were calculated, and the interpolation finds none between them, though it can miss a weak instability to a uniform strain.", "At Γ the optical modes are at 102 (×2), 109 (×2), 162 (×2), 193, 200, 227 (×2), 269 (×2), 288, 327, 465, 520 (×2) and 536 cm⁻¹. The whole spectrum's top is 809 cm⁻¹.", "On the zone's boundary, where a wave doubles the cell, the lowest mode at each point is 66 cm⁻¹ at q = (0, 0, 1), 68 cm⁻¹ at q = (1/2, 1/2, 0) and 75 cm⁻¹ at q = (1/2, 0, 1/2). The softest has 66% of its kinetic energy on Sr and 30% on Ti, and moves the atoms mostly perpendicular to c. Ti moves furthest. Here q is in the reciprocal axes of the conventional cell.", "The spectrum has no gap wider than 6 cm⁻¹.", "The mean frequency is 282 cm⁻¹. By element it is 129 for Sr, 297 for Ti and 354 for O. At 298 K the root-mean-square displacement along one axis, averaged over all directions, is 0.084 Å for Sr, 0.067 Å for Ti and 0.094 Å for O.", "The zero-point energy is 52.4 meV per atom, and the vibrational free energy, with it, is 17 meV per atom at 298 K, −86 at 600 K and −280 at 1000 K. At 298 K the entropy is 24.3 and the heat capacity at constant volume 20.9 J/(K·mol of atoms), which is 84% of 3R. These leave out anharmonicity, thermal expansion and any part of the electrons or spins.", "Along (ζ, 0, 0), ζ = 0: 0 (×3), 102 (×2), 109 (×2), 162 (×2), 193, 200, 227 (×2), 269 (×2), 288, 327, 465, 520 (×2), 536; ζ = 1/4*: 78, 81, 99, 105, 114, 156, 162, 177, 203, 232, 236, 258, 270, 292, 337, 352, 411, 458, 485, 519, 653; ζ = 1/2: 74, 98, 99, 132, 133, 143, 145, 172, 173, 219, 268 (×2), 292, 332, 360, 404, 436, 461, 488, 520, 735; ζ = 3/4*: 77, 95, 101, 111, 149, 158, 161, 164, 171, 221, 222, 254, 270, 288, 340, 359, 432, 493, 514, 528, 674; ζ = 1: 66 (×2), 92 (×2), 126 (×2), 148, 161, 164 (×2), 185, 242 (×2), 244 (×2), 288, 442, 520 (×2), 589, 596.", "Along (ζ, ζ, 0), ζ = 0: as above; ζ = 1/8*: 55, 55, 92, 99, 113, 138, 155, 189, 213, 215, 227, 231, 262, 281, 328, 331, 355, 461, 496, 522, 613; ζ = 1/4: 79, 84, 106, 110, 115, 161, 171, 173, 201, 209, 252, 286, 329, 334, 342, 367, 446, 449, 494, 519, 761; ζ = 3/8*: 87, 97, 105, 115, 127, 141, 162, 164, 197, 197, 265, 280, 365, 385, 391, 418, 422, 427, 503, 506, 808; ζ = 1/2: 68, 99, 103, 121, 122, 134, 135, 162, 199, 205, 260, 277, 391, 399, 401, 410, 451, 454, 463, 498, 790.", "Along (0, 0, ζ), ζ = 0: as above; ζ = 1/4*: 25 (×2), 41, 102 (×2), 111 (×2), 162 (×2), 188, 213, 227 (×2), 267 (×2), 288, 413, 464, 520 (×2), 546; ζ = 1/2: 46 (×2), 86, 99 (×2), 117 (×2), 163 (×2), 181, 209, 230 (×2), 261 (×2), 288, 452, 520 (×2), 552, 561; ζ = 3/4*: 60 (×2), 95 (×2), 124 (×2), 124, 164 (×2), 173, 194, 235 (×2), 252 (×2), 288, 446, 520 (×2), 565, 611; ζ = 1: 66 (×2), 92 (×2), 126 (×2), 148, 161, 164 (×2), 185, 242 (×2), 244 (×2), 288, 442, 520 (×2), 589, 596."]}, "run_times": {"this_calculation": ["The learned potential PET-OMat, relaxation, and finite-displacement phonons in a supercell (224 atoms, 42 displacements): 38 s on 4 vCPUs (AMD EPYC).", "phonopy, phonon spectrum and thermal properties from given force constants (7 atoms): 2 s on 4 vCPUs (Intel Xeon).", "phonopy, phonon dispersion from given force constants (7 atoms): 1 s on 4 vCPUs (Intel Xeon).", "Together these used 2.7 vCPU-minutes."]}}